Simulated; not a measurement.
{"formula": "LiSrPdAs2", "space_group": "I-4m2", "property": "orbital make-up of the electronic states", "method": {"name": "r²SCAN, with Löwdin's projections of the states", "program": "our DFT code", "known_error": "In our tests on 61 crystals, our DFT code and VASP agreed within 0.05 eV on a centre and 1 point on a share nine times in ten, but another choice of orbitals often changes a share by 10 to 60% of itself, and typically moves a centre by 0.1 eV, or by 0.3 for an early metal's d and 0.7 for a metal's p."}, "notes": ["Our DFT code projects the states on free atoms' orbitals, made orthogonal by Löwdin's method, and our own script averages over energy, so counts and shares are approximate.", "A shell's centre is the mean energy of the middle 80% of its filled states, over all its element's atoms, and its marks are the means around their 10% and 90% points. Its count includes its share of the bonds, so a formally empty shell has one too.", "Energies are from the Fermi level, and states are counted down to −12 eV, or −17 for As 4s and As 4p. A shell may have gaps between its marks, so its centre is a mean and needn't be a level. Weight in a distant band can pull a mark far out, and the centre too.", "Densities of states are of both spins, and are converged to about 5%, except beside narrow peaks and in dips. Those at the Fermi level are averaged over about 0.1 eV, so beside a steep edge they take in its tail.", "The rest of the states lies in shells that aren't named, such as most elements' outer s, or in no orbital, as between the atoms. Most metals' empty p shells aren't projected on, so their neighbours' counts and shares take in part of that weight.", "The empty d shell of Sr is projected on for the shares, and not for the counts.", "The d shell of Sr is wide enough to take in part of the neighbours' states, so its weight at the Fermi level can be too high."], "values": {"filled_shells": {"Pd 4d": {"electrons_per_atom": 9.4, "centre_eV": -3.11, "lower_mark_eV": -4.5, "upper_mark_eV": -1.4}, "As 4s": {"electrons_per_atom": 1.7, "centre_eV": -11.21, "lower_mark_eV": -12.5, "upper_mark_eV": -6.7}, "As 4p": {"electrons_per_atom": 4.1, "centre_eV": -3.19, "lower_mark_eV": -5.2, "upper_mark_eV": -0.8}}, "states_at_the_fermi_level_per_eV_per_atom": 0.26, "mean_states_per_eV_per_atom_in_ranges_from_the_fermi_level": {"−1.5 to 0 eV": 0.43, "−0.3 to 0 eV": 0.28, "0 to 0.3 eV": 0.24, "0 to 1.5 eV": 0.26}, "shares_at_the_fermi_level_percent": {"As 4p": 54, "Pd 4d": 24, "Sr 4d": 12, "As 4s": 3, "the rest": 7}, "states_at_the_fermi_level_per_eV_per_atom_of_its_element": {"Sr 4d": 0.16, "Pd 4d": 0.32, "As 4s": 0.021, "As 4p": 0.36}}, "structure": {"cell": {"a": 4.302, "c": 10.626}, "sites": [["Li", "2a", 0, 0, 0], ["Sr", "2c", 0, 0.5, 0.25], ["Pd", "2b", 0, 0, 0.5], ["As", "4f", 0, 0.5, 0.6315]], "relaxed_in": "r²SCAN", "starting_structure": "a calculated one from the Open Quantum Materials Database"}, "ground_state": {"method": "r²SCAN", "program": "our DFT code", "energy_above_hull_meV_per_atom": 0, "magnetic_order": "none"}, "notes_on_the_results": {"notes": ["Within 1.5 eV of the Fermi level the density of states, per eV and atom and averaged over about 0.1 eV, is highest (0.63) at the lower end of that range. Within 1.5 eV of the Fermi level it is lowest (0.17) at +0.65 eV."]}, "run_times": {"this_property": ["Our DFT code, r²SCAN single point with density of states, 2 runs (5 atoms, 9×9×9 k-mesh, 17×17×17 k-mesh for the density of states): 31 s each on 4 vCPUs (AMD EPYC).", "Of these, the runs added for the analysis of the shells (methods run: r²SCAN) used 2.1 vCPU-minutes.", "Of these, the runs added for the analysis of the Fermi level (methods run: r²SCAN) used 2.1 vCPU-minutes.", "A calculation may also rest on runs that weren't added for it."]}}